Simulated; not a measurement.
{"formula": "AgGaAl4S8", "space_group": "P-42m", "property": "spin–orbit splittings at the band edges", "method": {"name": "r²SCAN with spin–orbit coupling", "program": "dft", "known_error": "In our tests on 11 semiconductors with no atom heavier than tellurium, r²SCAN's split-off energies were typically 5% under the measured ones (in Carrier and Wei, arXiv:cond-mat/0403409), while its gaps are usually too narrow, and its spin splittings have had only one test against measurement (Sakano et al., arXiv:1205.3005)."}, "notes": ["The bands, and so the gap, were made self-consistent with spin–orbit coupling, with no atom moved.", "The remaining notes are on the crystal's structure and ground state.", "r²SCAN puts Cu's and Ag's filled d levels too high, so such a compound's gap is typically 0.6 to 1.1 eV too narrow, and can close."], "structure": {"cell": {"a": 5.198, "c": 11.248}, "sites": [["Ag", "1a", 0, 0, 0], ["Ga", "1b", 0.5, 0.5, 0.5], ["Al", "4m", 0, 0.5, 0.2605], ["S", "4n", 0.2408, 0.2408, 0.387], ["S", "4n", 0.2596, 0.2596, 0.8502]], "relaxed_in": "r²SCAN", "starting_structure": "a calculated one, made by putting other elements into a structure from the Materials Project or the Crystallography Open Database and relaxing it with the learned potential PET-OMat"}, "values": {"r²SCAN_gap_without_the_coupling_eV": 2.32, "r²SCAN_gap_with_the_coupling_eV": 2.3, "valence_top_at": "M", "conduction_bottom_at": "Γ", "valence_spin_splitting_meV": 0, "valence_spin_splitting_coefficient_α_eV_Å": "under 0.05", "conduction_spin_splitting_meV": 0, "conduction_spin_splitting_coefficient_α_eV_Å": "under 0.05"}, "ground_state": {"method": "r²SCAN", "program": "dft", "energy_above_hull_meV_per_atom": 16, "magnetic_order": "none"}, "notes_on_the_results": {"notes": ["Without the coupling, neither edge is a threefold level that lies clear of the other bands, so no split-off energy is given.", "Spins at the valence edge: the band's two branches lie within 1 meV of each other. Near M they have no splitting that is linear in k, or one with a coefficient under 0.05 eV Å.", "Spins at the conduction edge: the band's two branches lie within 1 meV of each other. Near Γ they have no splitting that is linear in k, or one with a coefficient under 0.05 eV Å."]}, "run_times": {"this_property": ["r²SCAN+SOC single point with band energies (14 atoms, 32 k-points, with a search for the band edges): 2.5 min on 16 vCPUs (Intel Xeon)."]}}